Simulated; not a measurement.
{"formula": "Sc3MnPd12", "space_group": "P4/mmm", "property": "electric field gradients and quadrupole couplings", "method": {"name": "r²SCAN", "program": "our DFT code", "known_error": "In our tests on 74 crystals, none a known magnet or with a U, 83 quadrupole couplings lay typically 10% from the measured ones, but small ones can be far off, and in four salts with nearly degenerate d orbitals Fe's Mössbauer splittings were mostly 1.6 to 3 times too large."}, "notes": ["The gradients are for atoms at rest. Vzz is the tensor's principal value of largest size. A coupling is the size of eQVzz/h, for the isotope's tabulated quadrupole moment Q (Stone, IAEA, INDC(NDS)-0833, 2021). A site's number counts its element's sites in the structure's order.", "The gradients are those of the magnetic state, whose order, uneven filling of the orbitals or slight distortion can give a site a gradient or an asymmetry that the structure's symmetry forbids. Where it makes a site's atoms differ, the largest is given. An NQR line leaves out the hyperfine field of that order, which would split it.", "The remaining notes are on the crystal's structure and ground state.", "r²SCAN can give a metal moments that are too large, or that the real one lacks, and can choose the wrong order."], "caution": "Some of these results are doubtful; see the notes after them.", "structure": {"cell": {"a": 3.958, "c": 15.817}, "sites": [["Sc", "1a", 0, 0, 0], ["Sc", "2g", 0, 0, 0.2525], ["Mn", "1b", 0, 0, 0.5], ["Pd", "1c", 0.5, 0.5, 0], ["Pd", "1d", 0.5, 0.5, 0.5], ["Pd", "2h", 0.5, 0.5, 0.252], ["Pd", "4i", 0, 0.5, 0.1261], ["Pd", "4i", 0, 0.5, 0.3781]], "relaxed_in": "r²SCAN", "starting_structure": "a calculated one from the Alexandria database"}, "values": {"sites": {"Sc1": {"Vzz_1e21_V_per_m2": 0.02}, "Sc2": {"Vzz_1e21_V_per_m2": -0.08, "asymmetry": 0.0, "Vzz_axis": "along c", "isotope": "45Sc", "quadrupole_coupling_size_MHz": 0.402, "highest_NQR_line_MHz": 0.086}, "Mn": {"Vzz_1e21_V_per_m2": -0.12, "asymmetry": 0.0, "isotope": "55Mn", "quadrupole_coupling_size_MHz": 0.926, "highest_NQR_line_MHz": 0.278}, "Pd1": {"Vzz_1e21_V_per_m2": -8.38, "asymmetry": 0.0, "isotope": "105Pd", "quadrupole_coupling_size_MHz": 134, "highest_NQR_line_MHz": 40.1}, "Pd2": {"Vzz_1e21_V_per_m2": -1.97, "asymmetry": 0.0, "isotope": "105Pd", "quadrupole_coupling_size_MHz": 31.4, "highest_NQR_line_MHz": 9.41}, "Pd3": {"Vzz_1e21_V_per_m2": -8.58, "asymmetry": 0.0, "isotope": "105Pd", "quadrupole_coupling_size_MHz": 137, "highest_NQR_line_MHz": 41.1}, "Pd4": {"Vzz_1e21_V_per_m2": -8.26, "asymmetry": 0.12, "isotope": "105Pd", "quadrupole_coupling_size_MHz": 132, "highest_NQR_line_MHz": 39.4}, "Pd5": {"Vzz_1e21_V_per_m2": -5.35, "asymmetry": 0.03, "isotope": "105Pd", "quadrupole_coupling_size_MHz": 85.4, "highest_NQR_line_MHz": 25.6}}}, "ground_state": {"method": "r²SCAN", "program": "our DFT code", "energy_above_hull_meV_per_atom": 6, "magnetic_order": "ferromagnetic", "kind_of_order_is_decided_in_this_method": false}, "notes_on_the_results": {"notes": ["At Sc1, a coarser mesh of k-points changes the gradient by 27%.", "At Sc2, a coarser mesh of k-points changes the gradient by 27%.", "The gradient at Pd1, Pd2, Pd3, Pd4 and Pd5 is what is left of large parts that cancel. In our repeats of gradients over 0.3 × 10²¹ V/m² that passed our other checks, our DFT code's and VASP's sizes differed by over a quarter at 3 of 36 sites of Pd and 12 of 55 of Pt.", "At Mn, Pd1, Pd2, Pd3, Pd4 and Pd5, a coarser mesh of k-points may change the gradient by up to a quarter, or by 0.04 × 10²¹ V/m² where it is small.", "At Sc1 the asymmetry comes out as 0.00, with Vzz along c, and 45Sc's coupling and highest NQR line as 0.122 and 0.026 MHz. Only Vzz is given as a value, and it shows only that the gradient is near zero, since in a metal so small a one may be mostly the k-mesh's noise.", "The remaining notes are on the crystal's structure and ground state.", "The magnetic order is undecided, since the lowest states are too close to rank with confidence."]}, "run_times": {"this_property": ["Our DFT code, r²SCAN single point with electric field gradients, 2 runs (16 atoms, spin-polarised): 40 s (392 k-points) and 2.1 min (768 k-points) on 16 vCPUs."]}}